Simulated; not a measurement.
{"formula": "Mn7SbO8(AsO4)", "space_group": "Imma", "property": "effective masses", "method": {"name": "r²SCAN+U without spin–orbit coupling or phonons, as the bare bands' conductivity masses, averaged over each edge's carriers at 300 K", "program": "The DFT code and BoltzTraP2 26.3.1"}, "notes": ["A carrier's mass is the harmonic mean over directions.", "The distance to the next band is the least at one k-point, among the states within 0.1 eV of the edge.", "A density-of-states mass is that of one band with both spins which would hold as many carriers.", "The moments are held in their order, which a real crystal may have lost at 300 K. Another order, even of nearly the same energy, can halve or double a heavy mass.", "Values are capped at 50 mₑ. A heavier mass is only rough, and the interpolation's noise can make it far too light.", "These masses can depend strongly on the U, and with the same U two codes differed by a quarter in one of our tests. Real carriers in such a crystal may hop as small polarons, which are left out.", "Coordinates of k are in the reciprocal axes of the conventional cell.", "The remaining notes are on the crystal's structure and ground state.", "A non-collinear magnetic order, of which none was calculated, may be lower.", "In our tests on oxides of divalent Mn or Ni, the gap in r²SCAN with a U was mostly too narrow, by up to 1.8 eV.", "r²SCAN+U can choose the wrong magnetic order, or give one to a crystal that really has none."], "caution": "Some of these results are doubtful; see the notes after them.", "values": {"electron_mass_mₑ": 0.38, "electron_masses_by_direction_mₑ": {"along a": 0.37, "along b": 0.38, "along c": 0.4}, "electron_density_of_states_mass_mₑ": 0.28, "effective_density_of_conduction_states_at_300_K_per_cm3": 3.6e+18, "conduction_bottom_at": "Γ", "distance_to_the_next_conduction_band_of_its_spin_eV": 1.63, "distance_to_the_conduction_bottom_of_the_other_spin_eV": 0.04, "hole_mass_mₑ": 11, "hole_masses_by_direction_mₑ": {"along a": 3.8, "along c": "over 50", "along b": "over 50"}, "hole_density_of_states_mass_mₑ": 7.4, "effective_density_of_valence_states_at_300_K_per_cm3": 5.1e+20, "valence_top_at": "zone-boundary point k = (0, 0.5, 0.5)", "distance_to_the_next_valence_band_of_its_spin_eV": 0.08, "distance_to_the_valence_top_of_the_other_spin_eV": 0.11}, "structure": {"cell": {"a": 6.143, "b": 18.97, "c": 8.797}, "sites": [["Mn", "4c", 0.25, 0.25, 0.25], ["Mn", "8g", 0.25, 0.0935, 0.25], ["Mn", "8h", 0, 0.0736, 0.631], ["Mn", "8h", 0, 0.1664, 0.9749], ["Sb", "4a", 0, 0, 0], ["As", "4e", 0, 0.25, 0.6206], ["O", "8h", 0, 0.0103, 0.225], ["O", "8h", 0, 0.1715, 0.2163], ["O", "8h", 0, 0.1763, 0.7302], ["O", "8i", 0.23, 0.25, 0.5118], ["O", "16j", 0.2223, 0.077, 0.9949]], "relaxed_in": "r²SCAN+U (U = 1.7 eV on Mn)", "starting_structure": "a measured one from the Crystallography Open Database"}, "ground_state": {"method": "r²SCAN+U", "program": "dft", "energy_above_hull_meV_per_atom": 0, "magnetic_order": "ferrimagnetic", "kind_of_order_is_decided_in_this_method": false}, "notes_on_the_results": {"notes": ["Holes, whose edge lies at the zone-boundary point k = (0, 0.5, 0.5): 3.79 mₑ along a, 830 along c and over 1200 along b, with a harmonic mean of 11.3. Their density-of-states mass, that of one band with both spins which would hold as many carriers as all their valleys do, is 7.41 mₑ. At the edge's own wavevector, the next band of its spin lies 0.13 eV lower. Among the states within 0.1 eV of the edge, that vertical distance falls to about 0.08 eV. The other spin's edge lies about 0.11 eV lower.", "The gap of these bands, 1.12 eV, is well under HSE06's, 2.08, so their edges may be other states than the real ones, or have other shapes.", "The remaining notes are on the crystal's structure and ground state.", "The magnetic order is undecided, since the lowest states are too close to rank with confidence.", "The gap depends on the order: in r²SCAN+U and on the same k-points, another state, with opposed spins and no net moment, has a gap that is 0.51 eV narrower.", "In its magnetic order, a distortion shifts atoms by up to 0.01 Å, which is averaged out in the structure that is given."], "on_the_method": {"known_error": "We have no test on magnets or on bands as narrow as its holes', whose masses depend strongly on the functional and the U, and whose real carriers often hop as small polarons."}}, "run_times": {"this_property": ["r²SCAN+U single point with band energies, 9 runs (42 atoms, 72 k-points, spin-polarised): from 37 s (bands at 1 k-point) to 4.8 min (bands at 141 k-points) on 16 vCPUs (AMD EPYC), summing to 28 min.", "BoltzTraP2, band interpolation and Boltzmann transport (42 atoms, 10 bands, 272 irreducible k-points): 8 s on 4 vCPUs (Intel Xeon).", "Together these used 7.5 vCPU-hours."]}}